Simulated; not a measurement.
{"molecule": "Si(NMe2)3(NEtMe)", "what": "How tris(dimethylamino)(ethylmethylamino)silane ionises, takes up an electron and breaks into ions, in the gas", "formula": "C9H26N4Si", "ligands": {"NMe2": "dimethylamido", "NEtMe": "ethylmethylamido"}, "about": "Each species is calculated as one molecule in vacuum, in its lowest form found. Molecules are chosen to fill series, and some have never been made.", "series": ["The ions of Si(NEtMe)X3, in the gas", "The ions of Si(NMe2)3X, in the gas", "Ions by the loss of X from Si(NEtMe)X3, in the gas", "Ions by the loss of NMe2 from Si(NMe2)3X, in the gas", "Ions by the loss of NEtMe from Si(NEtMe)X3, in the gas", "Ions by the loss of X from Si(NMe2)3X, in the gas"], "method": {"program": "PySCF 2.15.1, with density fitting. Our own code converges most of its orbitals, by direct minimisation, moves the atoms, and does some of its sums in a faster order.", "structures": "Relaxed in ωB97X-D3(BJ) and def2-TZVP (def2-SVP on C and H past 12 atoms), with core potentials beyond Kr, and with diffuse s and p functions for an anion. Differences of its forces gave the harmonic vibrations. Hirshfeld's charges and spins rest on spherical, spin-restricted Hartree–Fock atoms in their ground configurations, with fractional fillings.", "search": "A neutral's shapes, conformers and spins were searched with the learned potential OrbMol-v2, and then with DFT. Each ion was relaxed in its likely spins, first in def2-SVP, from the neutral's structure, from forms that the potential proposed and, with up to 8 atoms, from stretched and bent ones. NMe2⁺ also started with a hydrogen moved on to the radical's N, O or S. An ion is given in the lowest form that any start reached, even if its bonds changed. Other isomers weren't searched for, and may lie lower.", "energies": "Differences of single points on those structures, with all electrons and scalar relativity (X2C), in x2c-TZVPPall with diffuse s, p and d functions (on H, x2c-TZVPall with a diffuse s). Each electronic state is the lowest found in ωB97X-D3(BJ), and the other methods start from it. Open shells are unrestricted, and so is a singlet where that was found to lower it. The main method is ωB97M-V, whose VV10 term is added after convergence, and B2GP-PLYP is a double hybrid. Each species has the spin that is lowest in ωB97M-V, unless all three other functionals put another lower. PBE0, and r²SCAN more so, tend to spread a hole or an extra electron too widely, which makes such ions too stable. An anion counts only if it holds its electron, in ωB97M-V and at its own structure, since the energy of one that doesn't depends on the basis.", "shared_terms": "Every method's value includes the same spin–orbit shift, from two-component X2C with Boettger's screening, in a split-valence basis, with 30% exact and 70% non-collinear Slater exchange, whose spin part is scaled where a transition metal's spin would otherwise change. In tests that scaling itself lowered a state by up to 0.14 eV (2% of an ionisation energy), and which states had it isn't recorded. The shift can also miss much of a degenerate level's lowering, which matters most in small radicals of heavy metals. Adiabatic values and thresholds are for 0 K, with the same unscaled zero-point energies. Vertical ones have none. An affinity is positive where the anion lies below the neutral.", "neutrals_whose_search_was_refined_in_PBE0-D3(BJ)_in_dft": ["Si(NMe2)3(NEtMe)", "Si(NMe2)2(NEtMe)", "NMe2", "Si(NMe2)3", "NEtMe"]}, "checks_against_measurements": ["On 58 measured vertical ionisation energies of main-group molecules (all closed-shell, and mostly halides, hydrides and organics), ωB97M-V is off by a mean of 0.14 eV (1.3%), which passes the limit of 3% that was set beforehand, as do its trends. It had no case like this one, so this counts as unchecked.", "On 34 measured adiabatic ionisation energies of main-group molecules (mostly small hydrides, halides and alkyls, and none of Ga, In, Sn or Zn), ωB97M-V is off by a mean of 0.16 eV (1.6%), which passes the limit of 3% that was set beforehand, as do its trends. It had no case like this one, so this counts as unchecked.", "On 16 measured thresholds of dissociative ionisation (of halomethanes, three hydrides and three carbonyls), ωB97M-V is off by a mean of 0.25 eV (2.1%), which passes the limit of 3% that was set beforehand, as do its trends. It had no case like this one, so this counts as unchecked.", "Vertical affinities and the other thresholds have no check of their own."], "check_of_the_search": "120 of these molecules, of up to 25 atoms, were drawn at random and calculated again from other starts, with twice the search. Of 63 main-group ones, 59 kept their ionisation energies and adiabatic affinity within 0.05 eV (about 0.5% of an ionisation energy), and in 1 a value changed by over 0.2 eV or only one search found the ion. Of 57 with a transition metal, 54 kept their ionisation energies and adiabatic affinity within 0.05 eV (about 0.5% of an ionisation energy), and in none a value changed by over 0.2 eV or only one search found the ion.", "check_in_a_second_code": "Psi4 1.11 repeated ωB97M-V's single points for 56 small molecules drawn at random, from its own first guess and with no search for the electronic state. Of 99 adiabatic ionisation energies and affinities, 88 agree within 0.02 eV (about 0.2% of an ionisation energy, or 1% of an affinity), and 9 differ by over 0.1 eV. In 8 of those Psi4's total energies are the higher, as they would be if it stopped in a higher state. The median difference is 0.3 meV. ", "ionisation": {"vertical_ionisation_energy": {"eV": {"ωB97M-V": 7.76, "PBE0-D3(BJ)": 7.21, "r²SCAN-D4": 6.85, "B2GP-PLYP-D3(BJ)": 7.38}, "agreement": "They agree on its sign, and span 0.91 eV (12% of ωB97M-V's).", "of_which_eV": {"spin–orbit": 0.0}}, "adiabatic_ionisation_energy": {"eV": {"ωB97M-V": 7.26, "PBE0-D3(BJ)": 7.04, "r²SCAN-D4": 6.85, "B2GP-PLYP-D3(BJ)": 7.21}, "agreement": "They agree on its sign, and span 0.41 eV (6% of ωB97M-V's).", "of_which_eV": {"zero-point": 0.02, "spin–orbit": 0.0}}, "the_ion's_relaxation_from_the_neutral's_structure_in_ωB97M-V_eV": -0.52, "the_orbital_that_is_emptied_in_ωB97M-V": {"percent_on": {"N 2p": 77, "H 1s": 16, "C 2p": 5}, "rms_radius_Å": 2.4, "without_that_electron_it_is_a": "doublet"}}, "attachment": {"notes": ["At the neutral's structure, Si(NMe2)3(NEtMe)⁻ isn't bound in these calculations, so no vertical affinity is given.", "No form of Si(NMe2)3(NEtMe)⁻ was found that holds its electron and lies less than 1 eV above Si(NMe2)3(NEtMe), in ωB97X-D3(BJ) and without zero-point energy."]}, "breaking": {"a_threshold_is": "The least energy that an electron has to bring, for two parts at rest in their lowest forms. An ion can appear later than that, since no barrier or rate of breaking is calculated, and attachment happens only at the molecule's resonances, which aren't calculated either. A negative threshold means that the step gives out energy. To break a bond into neutrals or an ion pair, an electron usually has to excite the molecule first, which can take several eV more than the energy given. Only the breaks that are listed were calculated, and another, such as one within a ligand or the loss of H2 or HX, may need less.", "breaks": [{"parts": [{"species": "Si(NMe2)2(NEtMe)", "name": "bis(dimethylamido)(ethylmethylamido)silicon", "spins": {"Si(NMe2)2(NEtMe)": "doublet", "Si(NMe2)2(NEtMe)⁺": "singlet", "Si(NMe2)2(NEtMe)⁻": "singlet"}, "in_ωB97M-V_eV": {"adiabatic ionisation energy": 4.74, "adiabatic electron affinity": 1.16}}, {"species": "NMe2", "name": "dimethylaminyl radical", "spins": {"NMe2": "doublet", "NMe2⁺": "singlet", "NMe2⁻": "singlet"}, "in_ωB97M-V_eV": {"adiabatic ionisation energy, to NMe2⁺ (rearranged)": 5.76, "adiabatic electron affinity": 0.47}, "notes": ["NMe2⁺ has 1 stretched or broken C–H bond (1.97 Å) and 1 new N–H contact at a bonding distance (1.02 Å).", "In the search's def2-SVP, the lowest form with the neutral's bonds is a triplet 3.2 eV higher, which may not be a minimum."]}], "thresholds": [{"bond dissociation energy at 0 K": "Si(NMe2)3(NEtMe) → Si(NMe2)2(NEtMe) + NMe2", "eV": {"ωB97M-V": 4.34, "PBE0-D3(BJ)": 4.01, "r²SCAN-D4": 3.83, "B2GP-PLYP-D3(BJ)": 4.22}, "agreement": "They agree on its sign, and span 0.51 eV (12% of ωB97M-V's).", "of_which_eV": {"zero-point": -0.2, "spin–orbit": 0.0}}, {"dissociative ionisation": "e⁻ + Si(NMe2)3(NEtMe) → Si(NMe2)2(NEtMe)⁺ + NMe2 + 2 e⁻", "eV": {"ωB97M-V": 9.07, "PBE0-D3(BJ)": 8.94, "r²SCAN-D4": 8.79, "B2GP-PLYP-D3(BJ)": 8.98}, "agreement": "They agree on its sign, and span 0.28 eV (3% of ωB97M-V's).", "of_which_eV": {"zero-point": -0.08, "spin–orbit": 0.0}, "dissociation_energy_of_Si(NMe2)3(NEtMe)⁺_into_these_in_ωB97M-V_eV": 1.82}, {"dissociative ionisation": "e⁻ + Si(NMe2)3(NEtMe) → Si(NMe2)2(NEtMe) + NMe2⁺ (rearranged) + 2 e⁻", "eV": {"ωB97M-V": 10.09, "PBE0-D3(BJ)": 9.9, "r²SCAN-D4": 9.82, "B2GP-PLYP-D3(BJ)": 9.95}, "agreement": "They agree on its sign, and span 0.27 eV (3% of ωB97M-V's).", "of_which_eV": {"zero-point": -0.05, "spin–orbit": 0.0}, "dissociation_energy_of_Si(NMe2)3(NEtMe)⁺_into_these_in_ωB97M-V_eV": 2.84}, {"dissociative attachment": "e⁻ + Si(NMe2)3(NEtMe) → Si(NMe2)2(NEtMe)⁻ + NMe2", "eV": {"ωB97M-V": 3.18, "PBE0-D3(BJ)": 3.08, "r²SCAN-D4": 2.93, "B2GP-PLYP-D3(BJ)": 3.27}, "agreement": "They agree on its sign, and span 0.34 eV (11% of ωB97M-V's).", "of_which_eV": {"zero-point": -0.29, "spin–orbit": 0.0}}, {"dissociative attachment": "e⁻ + Si(NMe2)3(NEtMe) → Si(NMe2)2(NEtMe) + NMe2⁻", "eV": {"ωB97M-V": 3.87, "PBE0-D3(BJ)": 3.61, "r²SCAN-D4": 3.43, "B2GP-PLYP-D3(BJ)": 3.76}, "agreement": "They agree on its sign, and span 0.44 eV (11% of ωB97M-V's).", "of_which_eV": {"zero-point": -0.27, "spin–orbit": 0.0}}, {"ion pair": "e⁻ + Si(NMe2)3(NEtMe) → Si(NMe2)2(NEtMe)⁺ + NMe2⁻ + e⁻", "eV": {"ωB97M-V": 8.61, "PBE0-D3(BJ)": 8.54, "r²SCAN-D4": 8.39, "B2GP-PLYP-D3(BJ)": 8.52}, "agreement": "They agree on its sign, and span 0.22 eV (3% of ωB97M-V's).", "of_which_eV": {"zero-point": -0.16, "spin–orbit": 0.0}}]}, {"parts": [{"species": "Si(NMe2)3", "name": "tris(dimethylamido)silicon", "spins": {"Si(NMe2)3": "doublet", "Si(NMe2)3⁺": "singlet", "Si(NMe2)3⁻": "singlet"}, "in_ωB97M-V_eV": {"adiabatic ionisation energy": 4.78, "adiabatic electron affinity": 1.13}}, {"species": "NEtMe", "name": "ethylmethylaminyl radical", "spins": {"NEtMe": "doublet", "NEtMe⁺": "singlet", "NEtMe⁻": "singlet"}, "in_ωB97M-V_eV": {"adiabatic ionisation energy, to NEtMe⁺ (rearranged)": 5.19, "adiabatic electron affinity": 0.57}, "notes": ["NEtMe⁺ has 1 stretched or broken C–H bond (1.97 Å) and 1 new N–H contact at a bonding distance (1.02 Å).", "In the search's def2-SVP, the lowest form with the neutral's bonds is a triplet 3.6 eV higher, which may not be a minimum."]}], "thresholds": [{"bond dissociation energy at 0 K": "Si(NMe2)3(NEtMe) → Si(NMe2)3 + NEtMe", "eV": {"ωB97M-V": 4.31, "PBE0-D3(BJ)": 3.98, "r²SCAN-D4": 3.8, "B2GP-PLYP-D3(BJ)": 4.2}, "agreement": "They agree on its sign, and span 0.51 eV (12% of ωB97M-V's).", "of_which_eV": {"zero-point": -0.21, "spin–orbit": 0.0}}, {"dissociative ionisation": "e⁻ + Si(NMe2)3(NEtMe) → Si(NMe2)3⁺ + NEtMe + 2 e⁻", "eV": {"ωB97M-V": 9.09, "PBE0-D3(BJ)": 8.96, "r²SCAN-D4": 8.81, "B2GP-PLYP-D3(BJ)": 9.0}, "agreement": "They agree on its sign, and span 0.28 eV (3% of ωB97M-V's).", "of_which_eV": {"zero-point": -0.08, "spin–orbit": 0.0}, "dissociation_energy_of_Si(NMe2)3(NEtMe)⁺_into_these_in_ωB97M-V_eV": 1.84}, {"dissociative ionisation": "e⁻ + Si(NMe2)3(NEtMe) → Si(NMe2)3 + NEtMe⁺ (rearranged) + 2 e⁻", "eV": {"ωB97M-V": 9.51, "PBE0-D3(BJ)": 9.26, "r²SCAN-D4": 9.16, "B2GP-PLYP-D3(BJ)": 9.37}, "agreement": "They agree on its sign, and span 0.35 eV (4% of ωB97M-V's).", "of_which_eV": {"zero-point": -0.08, "spin–orbit": 0.0}, "dissociation_energy_of_Si(NMe2)3(NEtMe)⁺_into_these_in_ωB97M-V_eV": 2.25}, {"dissociative attachment": "e⁻ + Si(NMe2)3(NEtMe) → Si(NMe2)3⁻ + NEtMe", "eV": {"ωB97M-V": 3.19, "PBE0-D3(BJ)": 3.08, "r²SCAN-D4": 2.93, "B2GP-PLYP-D3(BJ)": 3.27}, "agreement": "They agree on its sign, and span 0.34 eV (11% of ωB97M-V's).", "of_which_eV": {"zero-point": -0.3, "spin–orbit": 0.0}}, {"dissociative attachment": "e⁻ + Si(NMe2)3(NEtMe) → Si(NMe2)3 + NEtMe⁻", "eV": {"ωB97M-V": 3.75, "PBE0-D3(BJ)": 3.49, "r²SCAN-D4": 3.29, "B2GP-PLYP-D3(BJ)": 3.63}, "agreement": "They agree on its sign, and span 0.46 eV (12% of ωB97M-V's).", "of_which_eV": {"zero-point": -0.29, "spin–orbit": 0.0}}, {"ion pair": "e⁻ + Si(NMe2)3(NEtMe) → Si(NMe2)3⁻ + NEtMe⁺ (rearranged) + e⁻", "eV": {"ωB97M-V": 8.38, "PBE0-D3(BJ)": 8.36, "r²SCAN-D4": 8.29, "B2GP-PLYP-D3(BJ)": 8.44}, "agreement": "They agree on its sign, and span 0.15 eV (2% of ωB97M-V's).", "of_which_eV": {"zero-point": -0.16, "spin–orbit": 0.0}}]}], "notes": ["In ωB97M-V the lowest dissociative ionisation here is e⁻ + Si(NMe2)3(NEtMe) → Si(NMe2)2(NEtMe)⁺ + NMe2 + 2 e⁻, at 9.07 eV. It's the lowest in the other methods too.", "In ωB97M-V the lowest dissociative attachment here is e⁻ + Si(NMe2)3(NEtMe) → Si(NMe2)2(NEtMe)⁻ + NMe2, at 3.18 eV. It's the lowest in the other methods too."]}, "structures": [{"species": "Si(NMe2)3(NEtMe)", "spin": "singlet", "in_ωB97X-D3(BJ)": {"parts": [{"part": "Si", "count": 1, "Hirshfeld_charge_e": 0.46}, {"part": "NMe2", "count": 3, "distances_Å": {"Si–N": 1.721}, "Hirshfeld_charge_e": -0.12}, {"part": "NEtMe", "count": 1, "distances_Å": {"Si–N": 1.721}, "Hirshfeld_charge_e": -0.11}], "angles_degrees": {"N–Si–N": [104, 105, 112]}, "zero_point_energy_eV": 9.89, "atoms_Å": "Si 0.000 0.000 0.000; C 1.288 -2.292 0.881; N 0.345 -1.686 -0.033; C -0.488 -2.651 -0.719; H 1.928 -3.028 0.358; H 1.946 -1.528 1.316; H 0.785 -2.825 1.714; H -1.216 -2.138 -1.363; H -1.051 -3.293 -0.013; H 0.119 -3.323 -1.357; C -1.361 1.473 -1.918; N -0.470 0.374 -1.614; C 0.196 -0.161 -2.782; H -0.821 2.348 -2.333; H -1.893 1.799 -1.015; H -2.122 1.171 -2.663; H 0.899 -0.954 -2.491; H 0.764 0.618 -3.329; H -0.532 -0.594 -3.496; C 2.371 1.376 -0.429; N 1.358 0.930 0.503; C 1.746 1.086 1.889; H 2.000 1.309 -1.460; H 3.300 0.776 -0.359; H 2.645 2.432 -0.239; H 2.693 0.557 2.117; H 0.965 0.686 2.551; H 1.900 2.153 2.145; C -3.500 -0.532 0.565; C -2.268 -0.599 1.470; N -1.233 0.370 1.142; C -1.493 1.713 1.619; H -4.257 -1.273 0.868; H -3.219 -0.732 -0.482; H -3.972 0.463 0.600; H -1.831 -1.608 1.416; H -2.571 -0.452 2.524; H -1.544 1.742 2.725; H -2.446 2.128 1.238; H -0.687 2.389 1.300"}}, {"species": "Si(NMe2)3(NEtMe)⁺", "spin": "doublet", "⟨S²⟩_in_ωB97M-V": 0.75, "starts_relaxed": {"by the learned potential": 40, "by DFT": 3}, "in_ωB97X-D3(BJ)": {"parts": [{"part": "Si", "count": 1, "Hirshfeld_charge_e": 0.49, "Hirshfeld_spin": 0.02}, {"part": "NMe2", "count": 1, "distances_Å": {"Si–N": 1.689}, "Hirshfeld_charge_e": 0.03, "Hirshfeld_spin": 0.07}, {"part": "NMe2", "count": 2, "distances_Å": {"Si–N": 1.686}, "Hirshfeld_charge_e": 0.0, "Hirshfeld_spin": 0.01}, {"part": "NEtMe", "count": 1, "distances_Å": {"Si–N": 1.877}, "Hirshfeld_charge_e": 0.47, "Hirshfeld_spin": 0.89}], "angles_degrees": {"N–Si–N": [101, 103, 107, 114, 116]}, "zero_point_energy_eV": 9.909, "atoms_Å": "Si 0.000 0.000 0.000; C 2.001 0.909 1.653; N 0.575 0.812 1.365; C -0.269 1.389 2.405; H 2.214 0.531 2.667; H 2.587 0.300 0.950; H 2.359 1.953 1.601; H 0.010 0.973 3.388; H -1.324 1.147 2.229; H -0.157 2.486 2.457; C 0.597 -2.262 -1.461; N 0.599 -1.566 -0.183; C 0.893 -2.421 0.961; H 0.321 -1.580 -2.281; H -0.128 -3.095 -1.470; H 1.593 -2.683 -1.686; H 0.883 -1.833 1.889; H 0.149 -3.232 1.060; H 1.889 -2.883 0.855; C -2.522 -0.914 -0.618; N -1.655 0.206 -0.263; C -2.376 1.468 -0.163; H -1.962 -1.858 -0.609; H -2.963 -0.778 -1.622; H -3.350 -1.004 0.105; H -1.720 2.277 0.187; H -3.209 1.384 0.556; H -2.807 1.763 -1.137; C -0.528 1.293 -3.358; C 0.237 1.922 -2.183; N 0.882 0.883 -1.402; C 2.252 0.602 -1.748; H 0.150 0.739 -4.024; H -1.309 0.612 -2.994; H -1.002 2.094 -3.943; H -0.458 2.467 -1.534; H 1.001 2.625 -2.550; H 2.355 0.544 -2.845; H 2.588 -0.329 -1.280; H 2.883 1.444 -1.406"}}], "run_times": ["ωB97X-D3(BJ) relaxations of a neutral species, with its vibrations, and its single points in four functionals and with spin–orbit coupling, and its ions at that structure, its Hartree–Fock orbitals and its dipole in small fields, in PySCF, 3 runs (28 to 40 atoms): 2,118 to 3,613 s each on 16 vCPUs (AMD EPYC, Intel Xeon).", "search over the ions' shapes, conformers and spins, with the learned potential OrbMol-v2, 5 runs (9 to 40 atoms): 78 to 397 s each on 4 vCPUs (AMD EPYC).", "ωB97X-D3(BJ) relaxations of a cation, with its vibrations, and its single points in four functionals and with spin–orbit coupling, in PySCF, 3 runs (28 to 40 atoms): 1,251 to 6,220 s each on 16 vCPUs (AMD EPYC, Intel Xeon).", "ωB97X-D3(BJ) relaxations of an anion, in PySCF (40 atoms): 477 s on 16 vCPUs (AMD EPYC).", "ωB97X-D3(BJ) relaxations of an anion, with its vibrations, and its single points in four functionals and with spin–orbit coupling, in PySCF, 2 runs (28 to 31 atoms): 1,355 to 1,665 s each on 16 vCPUs (AMD EPYC).", "ωB97X-D3(BJ) relaxations of a neutral species, with its vibrations, and its single points in four functionals and with spin–orbit coupling, and its ions at that structure, its Hartree–Fock orbitals and its dipole in small fields, in PySCF, 2 runs (9 to 12 atoms): 333 to 809 s each on 4 vCPUs (AMD EPYC).", "ωB97X-D3(BJ) relaxations of a cation, with its vibrations, and its single points in four functionals and with spin–orbit coupling, in PySCF, 2 runs (9 to 12 atoms): 185 to 528 s each on 4 vCPUs (AMD EPYC, Intel Xeon).", "ωB97X-D3(BJ) relaxations of an anion, with its vibrations, and its single points in four functionals and with spin–orbit coupling, in PySCF, 2 runs (9 to 12 atoms): 236 to 595 s each on 4 vCPUs (AMD EPYC)."]}